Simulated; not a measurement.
{"formula": "WB", "space_group": "I4_1/amd", "property": "relaxed structure and ground state", "method": {"name": "B3LYP", "program": "dft", "in_general": "The crystal is relaxed with density functional theory in a plane-wave PAW code, using B3LYP, a hybrid functional that was fitted to molecules, with a fifth of exact exchange, with spin. DFT starts from a learned potential's guess (PET-MAD or PET-OMat) where that lies near the starting structure, and from the starting structure too where the guess goes far. A few collinear magnetic orders are tried wherever a moment survives, and the relaxation keeps the starting symmetry unless such an order lowers it. All this is at 0 K, for perfectly ordered crystals, without zero-point energy, spin–orbit coupling, a Hubbard U or long-range dispersion forces. Here r²SCAN relaxes each crystal first and searches its magnetic orders. B3LYP then relaxes it again on a coarser k-mesh, and its energy is corrected to the usual mesh by the change that r²SCAN shows between the two. In HSE06, where we tested it, that leaves an error of about 2 meV per atom in an insulator, and up to 20 in a metal. Where both functionals give a crystal no moments and a gap of over 0.15 eV, and r²SCAN shows that the coarser mesh displaces its structure, that is corrected in the same way."}, "notes": ["B3LYP began from r²SCAN's result, and ran on a coarser k-mesh. Its energy is corrected to the usual mesh by the change that r²SCAN shows between the two, which in a metal leaves it uncertain by 5 to 20 meV per atom."], "structure": {"origin_choice": 2, "cell": {"a": 3.148, "c": 17.042}, "sites": [["W", "8e", 0, 0.25, 0.0718], ["B", "8e", 0, 0.25, 0.219]], "relaxed_in": "B3LYP", "starting_structure": "a measured one from the Crystallography Open Database", "before_relaxation": {"space_group": "I4_1/amd", "origin_choice": 2, "cell": {"a": 3.115, "c": 16.93}, "sites": [["W", "8e", 0, 0.25, 0.072], ["B", "8e", 0, 0.25, 0.227]]}}, "values": {"volume_Å3_per_atom": 10.56, "density_g_per_cm3": 15.31, "formation_energy_eV_per_atom": -0.232, "band_gap_eV": 0.0, "magnetic_order": "none"}, "measured": ["Measured at an unlisted temperature: a = 3.115 Å and c = 16.930 Å (Wyckoff, Crystal Structures, volume 1, 1963; COD 9008954). The relaxed volume is 2.8% larger. In the measured cell, the relaxed fractional coordinates put every atom within 0.14 Å of its measured place. One B atom's 2 nearest B in the measured crystal lie at a mean of 1.74 Å, and in the relaxed one the same atoms lie at a mean of 1.90 Å. Either the calculation or the measurement may be at fault, since published coordinates are often much less sure than the cell."], "notes_on_the_results": {"notes": ["Relaxed WB: space group I4_1/amd, 8 atoms in the primitive cell, 10.56 Å³ per atom, 15.31 g/cm³", "Neighbours: W has 7 B (4 at 2.33, 2 at 2.36 and 1 at 2.51 Å) and 10 W (4 at 2.87, 2 at 2.91 and 4 at 3.15 Å). B has 2 B at 1.90 Å (112° apart) and 7 W (4 at 2.33, 2 at 2.36 and 1 at 2.51 Å).", "Formation energy: −0.232 eV per atom, from bcc W (space group Im-3m) and α-rhombohedral B (space group R-3m).", "Magnetism: no moments. No lower state with moments came from a search in r²SCAN, or from a start with high spins in B3LYP.", "r²SCAN had relaxed the crystal to 10.34 Å³ per atom.", "Band gap (B3LYP): none, so it is a metal."]}, "run_times": {"this_calculation": ["r²SCAN single point, 7 runs (8 atoms): from 4 s (144 k-points) to 9 s (1,024 k-points) on 4 vCPUs (AMD EPYC), summing to 48 s.", "r²SCAN relaxation (8 atoms, 576 k-points, 6 steps): 10 s on 4 vCPUs (AMD EPYC).", "B3LYP single point, 3 runs (8 atoms, 144 k-points): from 20 min to 50 min (spin-polarised) on 16 vCPUs (Intel Xeon), summing to 1.9 h.", "B3LYP relaxation (8 atoms, 144 k-points, 6 steps): 51 min on 16 vCPUs (AMD EPYC).", "Together these used 44 vCPU-hours."]}}